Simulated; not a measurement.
{"material": "amorphous Hf₀.₅Pr₀.₅O₁.₂₇N₀.₃₂ on GaN", "family": "amorphous insulators on GaN and silicon carbide", "design": {"channel": "GaN", "host": "Hf", "guest": "Pr", "share": 0.5, "nitrogen": 0.2}, "what": "one cell of amorphous Hf₀.₅Pr₀.₅O₁.₂₇N₀.₃₂", "formula": "Hf19Pr19N13O47", "method": "Quenched from the melt with the learned potential PET-MAD, which also gave the vibrations, and relaxed with its cell in r²SCAN (our DFT code). The gap with vibrations is from one snapshot, so its difference from the gap at rest is noisy. A gap is at Γ. It passes over one filled level for every 20 anions, and up to as many empty ones that are spread over fewer than ten atoms. The optical permittivity is from r²SCAN in VASP.", "check_against_measurements": {"summary": "Barriers for holes were compared with 18 photoemission values from three groups, mostly of simple oxides on GaN. A change of insulator within one group's values was 0.63 eV off, against 1.03 eV for predicting no change, but among the metal oxides alone it was hardly better than predicting no change. Barriers for electrons failed the same check (1.6 eV off, no better than no change), and oxynitrides, the interface's own dipole and the other properties are unchecked.", "properties": {"barrier for holes": {"bar": "missed, with an error in a change of 0.63 eV, where 0.5 was allowed and predicting no change gives 1.03", "least_change_taken_as_resolved": "0.65 eV"}}, "failed": {"barrier for electrons": "an error in a change of 1.63 eV, against a bar of 0.50 and 1.60 for predicting no change"}}, "known_limit": "Against 12 measured cases on GaN and SiC, ten of this method's conduction edges were within about 0.8 eV, as often high as low. MgO's was about 3 eV too low, and that of an oxide of Al and Ti 1.5 eV too high. So a change in the barrier for electrons between insulators was no better than predicting none. Where our DFT code holds a lanthanide's 4f shell in the core, it uses pslibrary's PAW files with an added f projector. That projector was set by agreement with VASP, so a repeat in VASP isn't wholly independent.", "caveats": ["The learned potential treated Pr as La. DFT has Pr with its 4f shell in the core, so the edges leave out any 4f levels.", "By our own rule, a cell is partly crystallised if its cations' strongest Bragg peak is over half a perfect crystal's. Glassy ones have 0.15 to 0.4 of it, and some lie between.", "The hybrid's gaps of these glasses can miss those of real films by about 2 eV either way. Silica's is 9.9 eV against a measured 8.9 (Afanas'ev and Stesmans, 2000), and MgO's barriers on GaN are 2.3 eV for holes and 0.1 for electrons, against a measured 1.2 and 2.8 (Supardan and colleagues, 2019)."], "quench_ps": 13.8, "partly_crystallised": false, "density_g_cm3": 7.844, "optical_permittivity_zz": 4.852, "gap_ev": {"r2scan": 3.057, "hse06": 3.856, "dielectric_dependent_pbe0": 4.257, "dielectric_dependent_pbe0_with_vibrations": 3.999}, "cations": {"Hf": {"anions_around": 5.684, "median_bond_angstrom": 2.092}, "Pr": {"anions_around": 7.0, "median_bond_angstrom": 2.48}}, "largest_force_left_ev_angstrom": 0.062, "structure_from_learned_potential": {"lattice_angstrom": [[11.504, 0.0, 0.0], [0.0, 11.504, 0.0], [0.0, 0.0, 11.504]], "sites_fractional": [["O", 0.8117, 0.1582, 0.5947], ["Pr", 0.1826, 0.7461, 0.5574], ["N", 0.1143, 0.2215, 0.5621], ["O", 0.6993, 0.5148, 0.889], ["Hf", 0.716, 0.3175, 0.5334], ["Pr", 0.3617, 0.9228, 0.3443], ["N", 0.9569, 0.5836, 0.2675], ["Pr", 0.4775, 0.6332, 0.1557], ["O", 0.4245, 0.8302, 0.1547], ["O", 0.6341, 0.1765, 0.4607], ["Hf", 0.6738, 0.6679, 0.8316], ["O", 0.6861, 0.5937, 0.1819], ["O", 0.3832, 0.7937, 0.5183], ["O", 0.7056, 0.8632, 0.0765], ["N", 0.0678, 0.3418, 0.762], ["Hf", 0.1848, 0.2139, 0.8294], ["Hf", 0.169, 0.0433, 0.6169], ["Hf", 0.7037, 0.0986, 0.7273], ["N", 0.4208, 0.9024, 0.8904], ["Hf", 0.933, 0.5545, 0.7041], ["O", 0.1453, 0.9492, 0.1051], ["O", 0.0531, 0.9253, 0.5463], ["Pr", 0.2004, 0.1706, 0.1302], ["Hf", 0.1058, 0.4811, 0.2227], ["N", 0.6653, 0.935, 0.6084], ["O", 0.2515, 0.5836, 0.2527], ["O", 0.4549, 0.0974, 0.3385], ["O", 0.9471, 0.5085, 0.8782], ["O", 0.5601, 0.7258, 0.9517], ["Pr", 0.7734, 0.7779, 0.262], ["Pr", 0.4524, 0.1396, 0.8996], ["N", 0.7944, 0.382, 0.3686], ["Hf", 0.648, 0.5016, 0.3327], ["N", 0.391, 0.5554, 0.9702], ["N", 0.5082, 0.6102, 0.3584], ["N", 0.8157, 0.3478, 0.038], ["O", 0.224, 0.8877, 0.7004], ["O", 0.5682, 0.0533, 0.0668], ["O", 0.8656, 0.4304, 0.6007], ["Pr", 0.4303, 0.9298, 0.6783], ["Pr", 0.5594, 0.1992, 0.2174], ["Hf", 0.3926, 0.3893, 0.0462], ["Hf", 0.9659, 0.2096, 0.6791], ["O", 0.7682, 0.1375, 0.1973], ["O", 0.7958, 0.975, 0.8076], ["N", 0.0957, 0.4475, 0.4371], ["Pr", 0.8707, 0.8687, 0.6372], ["O", 0.2276, 0.3974, 0.0954], ["Hf", 0.954, 0.3278, 0.9173], ["Pr", 0.0163, 0.9692, 0.3412], ["O", 0.9496, 0.6593, 0.5542], ["O", 0.1739, 0.0935, 0.324], ["O", 0.3229, 0.407, 0.5999], ["O", 0.6599, 0.1531, 0.8932], ["O", 0.0647, 0.5658, 0.069], ["O", 0.5263, 0.3421, 0.9252], ["O", 0.5997, 0.8819, 0.3645], ["Pr", 0.783, 0.041, 0.0176], ["Hf", 0.6848, 0.0034, 0.4523], ["O", 0.7456, 0.6163, 0.4228], ["O", 0.3399, 0.6434, 0.7432], ["O", 0.4939, 0.4194, 0.1958], ["Hf", 0.1161, 0.25, 0.3843], ["O", 0.5708, 0.3983, 0.4675], ["O", 0.2575, 0.1005, 0.9456], ["Pr", 0.1681, 0.9317, 0.908], ["O", 0.3237, 0.0258, 0.5227], ["Hf", 0.8736, 0.2666, 0.2551], ["Pr", 0.1724, 0.5246, 0.9085], ["O", 0.8326, 0.6964, 0.7607], ["Pr", 0.5737, 0.7228, 0.5077], ["O", 0.2925, 0.2923, 0.3702], ["O", 0.5291, 0.1077, 0.7013], ["O", 0.3037, 0.3429, 0.8705], ["Pr", 0.8526, 0.5467, 0.0696], ["N", 0.06, 0.0835, 0.7568], ["Hf", 0.531, 0.8893, 0.0354], ["N", 0.043, 0.3135, 0.2246], ["Pr", 0.3532, 0.4791, 0.392], ["O", 0.9409, 0.8425, 0.1967], ["O", 0.1759, 0.8223, 0.3599], ["O", 0.9474, 0.1658, 0.3738], ["O", 0.6474, 0.3293, 0.7012], ["O", 0.5778, 0.6326, 0.7019], ["Pr", 0.4515, 0.461, 0.7578], ["Hf", 0.15, 0.4017, 0.6039], ["Pr", 0.4191, 0.2016, 0.5166], ["Hf", 0.6987, 0.3312, 0.8868], ["O", 0.2985, 0.1334, 0.7193], ["Hf", 0.3758, 0.717, 0.8897], ["O", 0.0711, 0.2186, 0.9759], ["O", 0.3989, 0.2169, 0.0925], ["O", 0.2136, 0.7346, 0.9528], ["O", 0.8324, 0.9155, 0.4266], ["Hf", 0.9178, 0.5276, 0.4265], ["O", 0.1079, 0.5619, 0.6889], ["Pr", 0.1266, 0.7548, 0.169], ["N", 0.8466, 0.2442, 0.8136]]}, "structure_after_r2scan": {"lattice_angstrom": [[11.411, 0.335, -0.19], [0.335, 11.661, 0.093], [-0.19, 0.093, 11.154]], "sites_fractional": [["O", 0.817, 0.1747, 0.6058], ["Pr", 0.1858, 0.7463, 0.56], ["N", 0.117, 0.2267, 0.5713], ["O", 0.6891, 0.5284, 0.8789], ["Hf", 0.7181, 0.3181, 0.5251], ["Pr", 0.335, 0.9273, 0.3424], ["N", 0.9437, 0.5963, 0.2662], ["Pr", 0.4293, 0.6412, 0.1599], ["O", 0.4173, 0.8388, 0.1641], ["O", 0.6475, 0.1763, 0.4477], ["Hf", 0.6648, 0.6972, 0.8544], ["O", 0.6698, 0.6122, 0.1833], ["O", 0.3753, 0.805, 0.5117], ["O", 0.707, 0.8201, 0.9798], ["N", 0.0812, 0.3446, 0.7814], ["Hf", 0.1971, 0.2062, 0.8456], ["Hf", 0.1694, 0.039, 0.625], ["Hf", 0.7078, 0.1014, 0.7228], ["N", 0.4228, 0.9038, 0.8931], ["Hf", 0.9175, 0.5617, 0.7048], ["O", 0.1323, 0.944, 0.1142], ["O", 0.0513, 0.9322, 0.5469], ["Pr", 0.223, 0.1909, 0.148], ["Hf", 0.0996, 0.4878, 0.2242], ["N", 0.6595, 0.9464, 0.6072], ["O", 0.2442, 0.5858, 0.2493], ["O", 0.4939, 0.061, 0.3498], ["O", 0.9389, 0.5145, 0.8791], ["O", 0.5272, 0.7036, 0.9795], ["Pr", 0.7796, 0.7595, 0.283], ["Pr", 0.4684, 0.1372, 0.9068], ["N", 0.788, 0.3842, 0.3597], ["Hf", 0.6312, 0.5021, 0.3178], ["N", 0.3878, 0.5421, 0.9474], ["N", 0.4883, 0.6028, 0.365], ["N", 0.8218, 0.3661, 0.0542], ["O", 0.2317, 0.8771, 0.7062], ["O", 0.5953, 0.0237, 0.0756], ["O", 0.8704, 0.4308, 0.6006], ["Pr", 0.4402, 0.9341, 0.6799], ["Pr", 0.5873, 0.1809, 0.2191], ["Hf", 0.4062, 0.3888, 0.0445], ["Hf", 0.9703, 0.2189, 0.6947], ["O", 0.7922, 0.1377, 0.1784], ["O", 0.8203, 0.9809, 0.7967], ["N", 0.0972, 0.4479, 0.4346], ["Pr", 0.8678, 0.8664, 0.6268], ["O", 0.2352, 0.4014, 0.0892], ["Hf", 0.9697, 0.3382, 0.9388], ["Pr", 0.0023, 0.9822, 0.3252], ["O", 0.9357, 0.6619, 0.5449], ["O", 0.174, 0.0885, 0.3269], ["O", 0.3239, 0.3864, 0.5973], ["O", 0.6787, 0.1524, 0.8934], ["O", 0.0557, 0.5747, 0.0667], ["O", 0.5421, 0.3358, 0.9351], ["O", 0.6069, 0.8454, 0.3659], ["Pr", 0.797, 0.0027, 0.0115], ["Hf", 0.6605, 0.9923, 0.4378], ["O", 0.7336, 0.6071, 0.4282], ["O", 0.325, 0.6174, 0.7181], ["O", 0.5038, 0.4251, 0.198], ["Hf", 0.1113, 0.2475, 0.388], ["O", 0.5597, 0.3896, 0.4644], ["O", 0.2817, 0.102, 0.9778], ["Pr", 0.2019, 0.938, 0.9194], ["O", 0.3224, 0.0368, 0.5256], ["Hf", 0.8731, 0.2813, 0.2315], ["Pr", 0.1726, 0.5313, 0.9047], ["O", 0.8078, 0.7022, 0.747], ["Pr", 0.563, 0.7134, 0.5115], ["O", 0.2936, 0.2789, 0.3532], ["O", 0.5281, 0.1231, 0.6983], ["O", 0.329, 0.3205, 0.8651], ["Pr", 0.8392, 0.5617, 0.0643], ["N", 0.0715, 0.0885, 0.77], ["Hf", 0.528, 0.8719, 0.0352], ["N", 0.045, 0.3239, 0.2175], ["Pr", 0.3506, 0.465, 0.395], ["O", 0.9074, 0.8625, 0.1699], ["O", 0.1567, 0.8209, 0.3541], ["O", 0.9523, 0.1764, 0.3671], ["O", 0.6513, 0.3419, 0.7024], ["O", 0.5341, 0.7221, 0.7357], ["Pr", 0.4534, 0.4421, 0.7573], ["Hf", 0.1494, 0.4004, 0.6116], ["Pr", 0.4297, 0.1961, 0.5102], ["Hf", 0.7096, 0.3406, 0.8884], ["O", 0.3036, 0.0998, 0.746], ["Hf", 0.3794, 0.7044, 0.8603], ["O", 0.0856, 0.2149, 0.9898], ["O", 0.424, 0.2201, 0.1044], ["O", 0.2259, 0.7321, 0.9503], ["O", 0.8243, 0.9219, 0.4174], ["Hf", 0.9088, 0.5246, 0.4273], ["O", 0.0941, 0.5621, 0.6921], ["Pr", 0.1005, 0.7588, 0.1629], ["N", 0.8632, 0.2589, 0.8333]]}, "run_times": ["r²SCAN and HSE06 on the channel's crystal in our DFT code (4 atoms): 11 s on 16 vCPUs (Intel Xeon).", "melt, quench and vibrations of the glass with PET-MAD, 6 runs (98 atoms): 1,657 to 2,570 s each on 4 vCPUs (AMD EPYC).", "r²SCAN relaxation of the glass in our DFT code, 6 runs (98 atoms): 226 to 1,152 s each on 16 vCPUs (Intel Xeon).", "levels of the glass in our DFT code, once with HSE06 and twice with dielectric-dependent PBE0, 6 runs (98 atoms): 618 to 1,307 s each on 16 vCPUs (Intel Xeon).", "melt and quench of the insulator on the channel with PET-MAD, 10 runs (280 atoms): 1,092 to 2,115 s each on 16 vCPUs (AMD EPYC).", "r²SCAN relaxation of the stack in our DFT code, 10 runs (370 atoms): 598 to 1,715 s each on 16 vCPUs (Intel Xeon)."]}